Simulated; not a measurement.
{"formula": "NaCaSb", "space_group": "P-62m", "property": "spin–orbit splittings at the band edges", "method": {"name": "r²SCAN with spin–orbit coupling", "program": "dft", "known_error": "In our tests on 11 semiconductors with no atom heavier than tellurium, r²SCAN's split-off energies were typically 5% under the measured ones (in Carrier and Wei, arXiv:cond-mat/0403409), while its gaps are usually too narrow, and its spin splittings have had only one test against measurement (Sakano et al., arXiv:1205.3005)."}, "notes": ["The bands, and so the gap, were made self-consistent with spin–orbit coupling, with no atom moved.", "The remaining notes are on the crystal's structure and ground state.", "The gap in r²SCAN+rVV10 is typically 20 to 30% too narrow, by our tests.", "With spin–orbit coupling a gap in r²SCAN+rVV10 is usually too narrow, so it needn't be nearer the real one than the gap without."], "values": {"r²SCAN_gap_without_the_coupling_eV": 1.33, "r²SCAN_gap_with_the_coupling_eV": 1.23, "valence_top_at": "Γ", "conduction_bottom_at": "Γ", "valence_spin_splitting_meV": 0, "valence_spin_splitting_coefficient_α_eV_Å": "under 0.05", "conduction_spin_splitting_meV": 0, "conduction_spin_splitting_coefficient_α_eV_Å": "under 0.05"}, "structure": {"cell": {"a": 7.962, "c": 4.675}, "sites": [["Na", "3f", 0.2433, 0, 0], ["Ca", "3g", 0.5844, 0, 0.5], ["Sb", "1b", 0, 0, 0.5], ["Sb", "2c", "1/3", "2/3", 0]], "relaxed_in": "r²SCAN+rVV10", "starting_structure": "a calculated one from the Open Quantum Materials Database"}, "ground_state": {"method": "r²SCAN+rVV10", "program": "dft", "energy_above_hull_meV_per_atom": 0, "magnetic_order": "none"}, "notes_on_the_results": {"notes": ["Without the coupling, the valence edge at Γ has three levels within 241 meV. With it, the second pair of levels there lies 177 meV lower than the first, and the third 568 meV lower. The closest fit to one threefold level has a split-off energy of 444 meV. That doesn't count as a value, since without the coupling another level lies 397 meV lower, and the coupling here may be strong enough to mingle the two.", "Without the coupling, the conduction edge isn't a threefold level that lies clear of the other bands, so it gets no split-off energy.", "Spins at the valence edge: the band's two branches lie within 1 meV of each other. Near Γ they have no splitting that is linear in k, or one with a coefficient under 0.05 eV Å.", "Spins at the conduction edge: the band's two branches lie within 1 meV of each other. Near Γ they have no splitting that is linear in k, or one with a coefficient under 0.05 eV Å."]}, "run_times": {"this_property": ["r²SCAN single point, 2 runs (9 atoms): 9 s (45 k-points) and 14 s (200 k-points) on 4 vCPUs.", "r²SCAN single point with band energies, 2 runs (9 atoms, 45 k-points): 6 s (bands at 3 k-points) and 18 s (bands at 52 k-points) on 4 vCPUs (AMD EPYC).", "r²SCAN+SOC single point with band energies (9 atoms, 45 k-points, with a search for the band edges over many further k-points): 22 s on 16 vCPUs (AMD EPYC).", "Together these used 9.0 vCPU-minutes."]}}